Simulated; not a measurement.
{"formula": "InMo3Te3", "space_group": "P6_3/m", "property": "Seebeck coefficient against doping and temperature", "of": {"carriers": "holes"}, "method": {"name": "Boltzmann equation at a constant relaxation time, on HSE06's bands with spin–orbit coupling, as our own script fitted them to its levels and r²SCAN's", "program": "The DFT code and BoltzTraP2 26.3.1", "known_error": "In our tests on five undoped semimetals at 300 K, it had the wrong sign in two, and missed the measured coefficients by 8 to 79 μV/K, while it gave another, Fe₂VAl, a false gap of about 1 eV. In later tests with the DFT code on ScAs and WSi₂, whose bands overlap by over 1 eV, it had the right signs, and missed their small coefficients by up to 7 μV/K. Our only test on a doped crystal whose bands overlap by over 0.1 eV in r²SCAN was Cu₃SbSe₄, which is really a semiconductor, and there it missed measured coefficients by up to 370 μV/K."}, "notes": ["BoltzTraP2 interpolated the bands from 379 k-points that symmetry leaves distinct, and misses further points near the edges by about 12 meV.", "Each mass is that of one parabolic band with as many holes and the same conductivity or Seebeck coefficient. Those are of the holes alone, and count the undoped crystal's own among them. The Seebeck mass is null where no such band was found.", "While one sign of carrier conducts, the coefficient depends on how the relaxation time changes with energy, and not on its length. The second set of values has scattering in proportion to the density of states, which in doped crystals missed measurements by more, nearly always falling short, and sometimes had the wrong sign. Among undoped semimetals it had the measured sign in CoSi, NbP, NbAs, TaAs and ScAs, but on r²SCAN's bands not in Fe₂VAl.", "Doping only moves the Fermi level in the static crystal's bands, which is crude at 10²¹ per cm³. Phonon drag and polarons are left out, and whether the crystal can be so doped or so heated isn't calculated."], "caution": "Some of these results are doubtful; see the notes after them.", "values": {"seebeck_coefficient_microvolt_per_K": null}, "structure": {"cell": {"a": 9.456, "c": 4.581}, "sites": [["In", "2c", "1/3", "2/3", 0.25], ["Mo", "6h", 0.03, 0.1736, 0.25], ["Te", "6h", 0.373, 0.3073, 0.25]], "relaxed_in": "r²SCAN+rVV10", "starting_structure": "a calculated one from the Materials Project"}, "ground_state": {"method": "r²SCAN+rVV10", "program": "dft", "energy_above_hull_meV_per_atom": 0, "magnetic_order": "none"}, "notes_on_the_results": {"notes": ["The interpolation misses further points near the edges by about 12 meV, which is more than our check allows. So the figures are only a guide, and aren't counted as this crystal's values.", "The bands are r²SCAN's, corrected by a fit to HSE06's own levels at 36 k-points. Near the edges the fit misses a point that is left out of it by about 3 meV, on average.", "The bands have an overlap of 0.19 eV, against an overlap of 0.21 eV in r²SCAN with spin–orbit coupling. A narrow gap or an overlap can change much with the method, and these results with it.", "Within 0.3 eV of their top, the valence bands have maxima at L (one valley). Valleys with a barrier of under 15 meV between them count as one.", "If the real crystal has a gap, even HSE06 may leave it too narrow or closed, since the structure was relaxed without one, which can move the bonds that set it.", "The undoped crystal's own electrons and holes change the coefficient by 10 μV/K or more up to 10²⁰ per cm³ at 300 K, up to 10²⁰ at 600 K and up to 10²⁰ at 900 K, and the second set's often at heavier doping and lower temperature too. Those values, of which some even have their sign reversed, hang on the overlap, and on giving electrons and holes the same relaxation time.", "The undoped values hang on the overlap, and the coefficient above all on the assumption that electrons and holes have the same relaxation time. At 900 K the two sets disagree even in its sign, so the bands alone don't settle it.", "The values without an axis are for grains of all orientations side by side. It can conduct under 5% as well in the plane of a and b as it does at best, so the coefficient there is of little use, and a few carriers of the other sign can set it.", "The highest power factor is sought among the dopings of 10¹⁷ to 10²¹ per cm³ that give the coefficient the carriers' own sign, and leave the Fermi level within 0.5 eV of the overlap. At 300, 600 and 900 K its coefficient is under 100 μV/K in size, so the carriers' own conduction of heat would leave a poor thermoelectric."]}, "run_times": {"this_property": ["r²SCAN single point, 2 runs (14 atoms): 8 s (45 k-points) and 12 s (128 k-points) on 4 vCPUs (AMD EPYC).", "r²SCAN single point (14 atoms, 297 k-points): 9 s on 16 vCPUs (AMD EPYC).", "r²SCAN single point with band energies, 2 runs (14 atoms, 112 k-points): 14 s (bands at 58 k-points) and 26 s (bands at 283 k-points) on 16 vCPUs (AMD EPYC).", "r²SCAN single point with band energies (14 atoms, 112 k-points, bands at 17 k-points): 18 s on 4 vCPUs (AMD EPYC).", "r²SCAN+SOC single point with band energies, 11 runs (14 atoms, 63 k-points): from 15 s (bands at 6 k-points) to 58 s (bands at 62 k-points) on 16 vCPUs (AMD EPYC), summing to 7.4 min.", "Gaussian-process model of a hybrid's correction to the bands, 3 runs: 1 to 2 s each on 4 vCPUs (AMD EPYC), summing to 5 s.", "HSE06+SOC single point with band energies, 5 runs (14 atoms, 16 k-points, bands at 6 k-points, light settings): 2.4 to 2.5 min each on 32 vCPUs (AMD EPYC), summing to 12 min.", "BoltzTraP2, band interpolation and Boltzmann transport (14 atoms, 10 bands, 379 irreducible k-points): 10 s on 4 vCPUs (AMD EPYC).", "BoltzTraP2, band interpolation and search for valleys (14 atoms, 10 bands, 379 irreducible k-points): 7 s on 4 vCPUs (AMD EPYC).", "Together these used 8.7 vCPU-hours."]}}